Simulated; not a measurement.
{"property": "capture of carriers at a defect's level", "host": "SiGe, ordered as zinc blende (the real alloy is random)", "formula": "SiGe", "space_group": "F-43m", "defect": "P on a site of Ge next to a vacancy of Ge", "symbol": "P_Ge–v_Ge", "level": "(0/-1)", "method": "Every value is calculated by DFT, and not measured, in our plane-wave PAW DFT code. Each is under its method's name: the screened hybrid HSE06; DD-r²SCAN, which is r²SCAN with a share of 1/ε∞ = 0.081 of unscreened exact exchange; the middle-range hybrid HISS; or plain r²SCAN, whose gap is too narrow. The cell has 216 sites, on r²SCAN's lattice, with a shifted 2×2×2 k-mesh and smooth cutoffs centred on 360 eV (HSE06 and HISS) and 390 eV (DD-r²SCAN and r²SCAN). The defect's runs and the band edges take large frozen cores for Ge. Each charge's start came from a search of many sites, shapes and spins in r²SCAN and HSE06, on an earlier build. HSE06 relaxed those starts. To find two states that a downhill path joins, one charge's structure is then given the other charge and relaxed. Each method relaxed both states at those spins, and followed each along the line through the minima, with closed shells kept unpolarised. Lower electronic states were searched for at both minima's structures, and not at the other points. The points take a looser SCF tolerance than the default, which moved a test's energy by under 0.2 meV. Where the carrier leaves its orbital on the defect, the difference of the two curves is extended as a straight line. Levels have Kumagai and Oba's correction (Phys. Rev. B 89, 195205), and count from that method's own band edges. Cross-sections follow Alkauskas, Yan and Van de Walle (Phys. Rev. B 90, 075202), on each method's anharmonic curves. All take HSE06's electron–phonon coupling with the bands within 26 meV of the edge, uncorrected for the cell's charge, and a point charge's Sommerfeld factor at HSE06's harmonic mean mass. That analysis is by our own code. There is no spin–orbit coupling, dispersion term, vibrational entropy or narrowing of the gap by vibrations.", "lab_check": {"result": "This kind missed most of the marks that were set before it was compared with measurements. Only its levels passed. The figures are HSE06's, mostly for Si, Ge and GaN, and no gate oxide or silicon nitride was checked.", "levels": "Passed in HSE06 and DD-r²SCAN, and missed in the other two. 55 of 57 were found, and missed by 0.13 eV on average (10% of the gap), and by up to 0.67. DD-r²SCAN's missed by 0.13, HISS's by 0.18 and r²SCAN's by 0.28. Differences within a host missed by 0.14 eV, which is 90% of their mean size, though those over 0.2 eV had the right sign in 93% of pairs. The only three in oxides (Ga₂O₃ and ZnO) were all about 0.4 eV too shallow (34 to 71% of their depth). HSE06's gaps of GaN and AlN are 8% too narrow, and the other hybrids' 5 to 16% too wide. Oxides' gaps may be further off.", "relaxation_energies": "Missed. 20 were too large by 0.17 eV on average (53% of the measured mean), as an offset and not a factor, and the other hybrids' were larger still. In GaN about 0.07 eV of that comes from how the measured ones are defined. Changes within a host were good to 28%, and those over 0.1 eV had the right sign in 96% of pairs. Ten phonon energies were 37% too low, largely as they leave out the ions beyond the cell.", "light": "Missed. All 16 energies were too low, by 0.45 eV on average (17%; DD-r²SCAN's missed by 12% and HISS's by 11%) and by up to 1.3 in ZnO, though changes over 0.2 eV within a host all had the right sign. Ten widths in GaN were within 11% on average, but their order was unreliable.", "cross_sections": "Missed badly. 30 of 44 got a value. The 16 that release under three times their relaxation energy were off by a median factor of 10, and by up to 10⁵. The other 14 were off by a median factor of about 6,000, and by up to 10¹⁰ or more, nearly all too low, as were all 7 at attractive centres.", "barriers": "Missed. The cross-sections' own had a value for only 11, which missed by 0.02 eV on average, or as much as their size. Of the 16 classical barriers on the curves, 8 were under 0.1 eV, and the rest were 0.12 to 2.3 eV. So a high barrier or a small cross-section here doesn't show that the real capture is slow."}, "known_error": "A random sample, of 69 levels of 25 defects, was repeated in HSE06 in a cell about twice as large, at one k-point. In gaps over 2 eV the levels moved by 0.3% of the gap on average, the relaxation energies by 1.5% of their mean and the barriers by 5% of theirs. In narrower gaps those were 1.3%, 7% and 27%, the last mostly in a few cases. Cross-sections typically moved under twofold, but at worst by over 10⁵ (in Ge). By the later, fuller set of those repeats, about one in nine distances between the minima, and one in seven Huang–Rhys factors, moved by 10% or more. Searching 26 crossings in all coordinates changed their barriers by about 20% of their mean, and lowered 5 by over 0.1 eV. In a small cell, VASP's HSE06 repeated 172 sums of the two relaxation energies to 0.3% of their mean in the wider gaps, and to 0.5% in the narrower. In one more it ended in another electronic state, and was 55% higher. A barrier that rests on an extended curve is rough. Searching 61 defects again, with three times the random moves, found a lower state at 7 of their 183 stable charges (4%).", "definitions": "Q is the mass-weighted distance along the straight line from the higher charge's minimum (x = 0) to the lower's (x = 1). A charge's relaxation energy is its energy at the other's structure above its own minimum. Its phonon energy is from the cell's curvature along Q about that minimum, and its Huang–Rhys factor counts the phonons in its relaxation. A barrier on the curves is the least classical energy at which the two states meet, with the carrier at its band's edge. Tunnelling or a crossing off the line can make a real activation energy far lower, and a repulsive centre's field adds to it. Marcus's is (released − λ)²/4λ, for the mean relaxation energy λ, where the two are within twofold. A capture is inverted if it releases more than the final charge's relaxation energy. Light's energies are vertical ones, between the level and that band's edge. They're given where they lie in the gap and both charges keep the carrier on the defect, and don't show that it glows. A width is at half height, for a Gaussian. It takes one vibration along the line for all those in the cell, and so is narrower than they would give wherever soft and stiff ones both take part. A cross-section is for direct capture by many phonons alone, into one final structure, and is the coefficient over √(3kT/m), with the density-of-states mass. It leaves out capture through excited or hydrogen-like states, other vibrations, Auger capture and light, so a real one can be far larger. The carrier is taken to be in its band, though many oxides trap holes by themselves. A host's atom between the sites, with an empty site beside it, has sometimes just swung aside by about 1 Å, with its bonds whole. A small v is a vacancy.", "notes_with_values_in_HSE06_unless_they_name_another_method": ["Some of these results are doubtful; see the notes after them."], "band_gap_eV": {"HSE06": 1.09, "DD-r²SCAN": 1.1, "HISS": 1.35, "r²SCAN": 0.77}, "level_above_valence_band_eV": {"HSE06": 0.52, "DD-r²SCAN": 0.53, "HISS": 0.82, "r²SCAN": 0.37}, "distance_between_the_minima_u½Å": {"HSE06": 6.77, "DD-r²SCAN": 6.46, "HISS": 6.62, "r²SCAN": 6.21}, "longest_move_of_an_atom_Å": {"HSE06": 0.68, "DD-r²SCAN": 0.66, "HISS": 0.66, "r²SCAN": 0.65}, "states": [{"charge": 0, "net_spin_μB": 1, "structure_in_HSE06": "One Si lies 0.48 Å from a 4-fold site of Ge, with 3 Si at 2.37 to 2.52 Å and 1 Ge at 2.91 Å. One P lies on a 4-fold site of Ge, with 4 Si at 2.33 to 2.36 Å. A 4-fold site of Si is empty, 2.05 Å from the Si and 4.67 Å from the P. Those two atoms are 3.74 Å apart.", "relaxation_is_a_rough_one_from_an_extended_curve_in": "DD-r²SCAN and r²SCAN", "relaxation_energy_eV": {"HSE06": 0.28, "DD-r²SCAN": 0.28, "HISS": 0.43, "r²SCAN": 0.22}, "phonon_energy_meV": {"HSE06": 12, "DD-r²SCAN": 12, "HISS": 13, "r²SCAN": 11}, "Huang_Rhys_factor": {"HSE06": 23.0, "DD-r²SCAN": 24.0, "HISS": 33.0, "r²SCAN": 20.0}}, {"charge": -1, "net_spin_μB": 0, "structure_in_HSE06": "One Si lies 0.99 Å from a 4-fold site of Ge, with 3 Si at 2.54 to 2.60 Å and 3 Ge at 2.76 to 2.83 Å. One P lies on a 4-fold site of Ge, with 4 Si at 2.33 to 2.37 Å. A 4-fold site of Si is empty, 1.41 Å from the Si and 4.60 Å from the P. Those two atoms are 4.05 Å apart.", "relaxation_energy_eV": {"HSE06": 0.22, "DD-r²SCAN": 0.21, "HISS": 0.26, "r²SCAN": 0.13}, "phonon_energy_meV": {"HSE06": 12, "DD-r²SCAN": 12, "HISS": 12, "r²SCAN": 11}, "Huang_Rhys_factor": {"HSE06": 18.0, "DD-r²SCAN": 18.0, "HISS": 22.0, "r²SCAN": 12.0}}], "electron_capture": {"reaction": "P_Ge–v_Ge(0) + e⁻ → P_Ge–v_Ge(-1)", "centre": "neutral", "energy_released_eV": {"HSE06": 0.57, "DD-r²SCAN": 0.57, "HISS": 0.53, "r²SCAN": 0.41}, "barrier_on_the_curves_eV": {"HSE06": "not found, as the level stops moving", "DD-r²SCAN": "not found, as the level stops moving", "HISS": 1.06, "r²SCAN": "not found, as the level stops moving"}, "Marcus's_barrier_eV": {"HSE06": 0.1, "DD-r²SCAN": 0.11, "HISS": 0.02, "r²SCAN": 0.08}, "emitted_light_eV": {"HSE06": 0.35, "DD-r²SCAN": 0.36, "HISS": 0.27, "r²SCAN": 0.27}, "its_width_at_0_K_eV": {"HSE06": 0.05, "DD-r²SCAN": 0.04, "HISS": 0.07, "r²SCAN": 0.03}, "absorbed_light_that_frees_the_carrier_eV": {"HSE06": 0.85, "HISS": 0.97}, "doubts_on_the_cross_section": "The coupling is that of one of several orbitals of nearly the same energy, so the carrier's own may differ.", "direct_multiphonon_cross_section_at_300_K_cm²": {"HISS": 7.7e-23}, "in_HSE06": {"coupling_eV_per_u½Å": 0.0028, "coupling_taken_at": "P_Ge–v_Ge(0)", "Sommerfeld_factor_at_300_K": 1.0}}, "hole_capture": {"reaction": "P_Ge–v_Ge(-1) + h⁺ → P_Ge–v_Ge(0)", "centre": "attractive", "energy_released_eV": {"HSE06": 0.52, "DD-r²SCAN": 0.53, "HISS": 0.82, "r²SCAN": 0.37}, "barrier_rests_on_an_extended_curve_in": "HSE06, DD-r²SCAN, HISS and r²SCAN", "barrier_on_the_curves_eV": {"HSE06": "0.1 to 0.2, by where the extension begins", "DD-r²SCAN": 0.26, "HISS": 0.33, "r²SCAN": "0.1 to 0.2, by where the extension begins"}, "Marcus's_barrier_eV": {"HSE06": 0.07, "DD-r²SCAN": 0.08, "HISS": 0.16, "r²SCAN": 0.05}, "emitted_light_eV": {"HSE06": 0.25, "HISS": 0.39}, "absorbed_light_that_frees_the_carrier_eV": {"HSE06": 0.74, "DD-r²SCAN": 0.74, "HISS": 1.08, "r²SCAN": 0.5}, "doubts_on_the_cross_section": "An attractive centre often captures much faster through its hydrogen-like states.", "direct_multiphonon_cross_section_at_300_K_cm²": {"DD-r²SCAN": 1.4e-16, "HISS": 1.5e-17}, "its_range_among_the_hybrids_in_decades": 1.0, "in_HSE06": {"coupling_eV_per_u½Å": 0.0087, "coupling_taken_at": "P_Ge–v_Ge(0)", "Sommerfeld_factor_at_300_K": 5.4}}, "agreement_between_methods": {"the_level_lies": {"in the gap's lower half": "HSE06, DD-r²SCAN and r²SCAN", "in the gap's upper half": "HISS"}, "the_electron's_capture_is": {"inverted": "HSE06, DD-r²SCAN, HISS and r²SCAN"}, "the_hole's_capture_is": {"inverted": "HSE06, DD-r²SCAN, HISS and r²SCAN"}, "range_of_λ_among_the_hybrids_as_percent_of_its_mean": 37}, "atoms_in_HSE06": {"orbital_that_takes_the_carrier": "By Löwdin's projections at x = 0.5 and one k-point, which can make like atoms differ, it has 25% on Ge3 (mostly p) and 17% on Ge2 (mostly p), and 16% on the half of the atoms that is furthest from the defect.", "bonds_and_near_distances_that_change_most_Å_from_0_to_-1": ["Si4–Si1 2.386 → 2.601", "Ge2–Ge3 3.36 → 3.56", "Si6–Si1 2.371 → 2.539", "Ge1–Si1 2.906 → 2.763", "Ge3–Si10 2.412 → 2.490", "Ge2–Si11 2.414 → 2.491", "Ge1–Si8 2.590 → 2.515"], "columns": "atom | place at x = 0, in Å from the defect's middle | move to x = 1, in Å | moments at x = 0 and 1, in μB", "nearest_atoms": ["Si1 | -0.23 -1.17 0.46 | 0.26 0.22 0.59 | 0.02 0.00", "P1 | -0.59 1.29 -2.34 | 0.02 0.00 0.06 | 0.00 0.00", "Ge1 | 1.83 0.88 0.47 | 0.10 0.09 0.00 | 0.01 0.00", "Ge2 | -0.37 1.06 3.19 | -0.20 -0.05 -0.19 | 0.20 0.00", "Ge3 | 2.01 -1.32 3.19 | -0.06 -0.20 -0.18 | 0.21 0.00", "Si2 | 0.76 2.57 -0.93 | 0.05 0.04 0.00 | 0.01 0.00", "Si3 | -1.95 2.64 -3.67 | 0.03 -0.01 0.03 | 0.00 0.00", "Si4 | -1.84 -0.08 -0.91 | 0.16 -0.01 0.21 | 0.01 0.00", "Si5 | 0.79 -0.09 -3.66 | 0.01 0.01 0.04 | 0.00 0.00", "Si6 | 0.83 -2.82 -0.88 | 0.00 0.16 0.23 | 0.01 0.00", "Si7 | -1.73 -2.65 1.83 | 0.01 0.01 0.06 | 0.00 0.00", "Si8 | 3.37 2.45 1.85 | 0.06 0.06 -0.05 | 0.00 0.00", "Si9 | -1.86 2.56 1.95 | -0.10 0.07 -0.03 | 0.06 0.00", "Si10 | 3.54 -0.16 4.66 | -0.10 -0.04 -0.15 | 0.02 0.00", "Si11 | 0.77 2.60 4.66 | -0.04 -0.10 -0.15 | 0.02 0.00"]}, "curves_in_HSE06": {"columns": "x | Q in u½Å | the cell's energy in eV above its own minimum, of P_Ge–v_Ge(0) | of P_Ge–v_Ge(-1). Brackets mark a point that the curve leaves out, as one charge's electrons are changing their state there or before it, and a dash one that wasn't obtained.", "points": ["-1.55 | -10.47 | 2.574 | 2.996", "-1.14 | -7.71 | 1.392 | 1.812", "-0.77 | -5.23 | 0.618 | 1.006", "-0.44 | -2.99 | 0.188 | 0.523", "0.00 | 0.00 | 0.000 | 0.222", "0.17 | 1.13 | 0.018 | 0.176", "0.33 | 2.26 | 0.063 | 0.139", "0.50 | 3.39 | 0.118 | 0.100", "0.67 | 4.51 | 0.174 | 0.057", "0.83 | 5.64 | 0.228 | 0.018", "1.00 | 6.77 | (0.276) | 0.000", "1.44 | 9.76 | (0.588) | 0.238", "1.67 | 11.30 | (1.011) | 0.645", "1.92 | 13.02 | (1.795) | 1.424", "2.18 | 14.78 | (2.962) | 2.595"]}, "host_crystal": {"primitive_cell_Å": ["2.7734 -2.7734 0.0000", "-2.7734 0.0000 -2.7734", "2.7734 2.7734 0.0000"], "supercell_matrix": [[3, 6, 3], [3, 0, 3], [3, 0, -3]], "nearest_image_Å": 16.6, "means_over_directions_in_HSE06": {"optical_permittivity": 12.37, "static_permittivity": 12.4}, "masses_of_one_band_and_valley_in_HSE06": {"electron": {"density_of_states": 0.33, "harmonic_mean": 0.26}, "hole": {"density_of_states": 0.46, "harmonic_mean": 0.16}}}, "notes_on_the_results": {"notes_with_values_in_HSE06_unless_they_name_another_method": ["The search for starts, in HSE06 or r²SCAN, met a state well under its own lowest P_Ge–v_Ge(0), at this charge or another, in which the host had rearranged further or another defect had formed. That state wasn't taken as a start.", "In P_Ge–v_Ge(0) an atom has taken another's site.", "The search for starts, in HSE06 or r²SCAN, met a state well under its own lowest P_Ge–v_Ge(-1), at this charge or another, in which the host had rearranged further or another defect had formed. That state wasn't taken as a start.", "At the other charge's structure P_Ge–v_Ge(-1) has a lower electronic state than the one whose values are given: by 0.12 eV in DD-r²SCAN (net spin 2 μB), 0.17 eV in HISS (net spin 0 μB) and 0.06 eV in r²SCAN (net spin 2 μB).", "In HSE06, DD-r²SCAN and r²SCAN the level stops moving along the line before it reaches the conduction band. An excited state, which an extended curve may follow, or other motions could still take it there, so this doesn't show that electrons are captured slowly.", "In HSE06 and HISS the carrier changes its orbital on the defect between the minima. The curves keep to one orbital, so barriers beyond that change are less sure.", "In HSE06, DD-r²SCAN, HISS and r²SCAN an atom moves by over 0.6 Å, so one straight vibration describes the change only roughly.", "In r²SCAN the range of the hole's barrier includes an extension from a point at which two orbitals seem to mix, which tends to be too high.", "In r²SCAN the curves leave out one or more points at or between the minima, from where the energy or slope breaks from their trend, so barriers beyond that are less sure."]}, "run_times": ["HSE06 relaxation and search for lower electronic states in our DFT code, 3 runs (215 atoms): 33 to 78 s each on one H100.", "HSE06 in our DFT code: both charges' relaxations, the points of both curves, and the searches for lower electronic states (215 atoms): 539 s on one H100.", "HSE06 relaxation of the perfect supercell, and band edges in the primitive cell, in our DFT code (216 atoms): 20 s on one H200.", "HSE06 electron–phonon couplings with the band edges in our DFT code (215 atoms): 321 s on one H100.", "DD-r²SCAN in our DFT code: both charges' relaxations, the points of both curves, and the searches for lower electronic states (215 atoms): 777 s on one H100.", "DD-r²SCAN relaxation of the perfect supercell, and band edges in the primitive cell, in our DFT code (216 atoms): 28 s on one H200.", "HISS in our DFT code: both charges' relaxations, the points of both curves, and the searches for lower electronic states (215 atoms): 599 s on one H100.", "HISS relaxation of the perfect supercell, and band edges in the primitive cell, in our DFT code (216 atoms): 24 s on one H200.", "r²SCAN in our DFT code: both charges' relaxations, the points of both curves, and the searches for lower electronic states (215 atoms): 4,890 s on 32 vCPUs (AMD EPYC 9755).", "r²SCAN relaxation of the perfect supercell, and band edges in the primitive cell, in our DFT code (216 atoms): 45 s on 32 vCPUs (AMD EPYC)."]}